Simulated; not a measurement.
{"material": "amorphous SiO₂/largely crystalline HfO₂ with an oxide layer of 50% Lu and 50% Pa", "family": "dipole layers between amorphous silica and largely crystalline hafnia", "design": {"dopant": "Lu", "codopant": "Pa", "share": 50}, "added_cations_1e14_per_cm2": {"Lu": 3.63, "Pa": 3.63}, "method": "Learned potentials made this structure. NEP89 quenched the two films, and PET-MAD relaxed them, and then, with every mass set to 25 u, melted the middle of the stack at 5000 K, held it at 3200 K for 4.5 ps, cooled it to 1400 K in 9 ps and then to 100 K, and relaxed it. r²SCAN at 500 eV (PAW, Γ point, dipole correction) then relaxed it for up to 12 steps, towards 0.12 eV/Å. Atoms tagged 0 stayed where the potentials put them, and those tagged 2 moved as one body. The undoped stacks' and crystalline oxides' values were calculated beforehand in the DFT code, with the same PAW files. A threshold shift is the vacuum step of a blank, which is the same stack with a layer of HfO₂, less this stack's.", "check_against_measurements": "This method missed its check: for six elements, differences between mean shifts were 0.32 V off, where 0.25 was allowed and predicting no change gives 0.44. That supports a large change's direction, and not its size. The other quantities are unchecked. No measured shift was compared for Lu. No measured shift was compared for Pa.", "limits": "There is no silicon channel, gate metal or fixed charge, and the layer was put at the interface by hand. The potentials have no explicit long-range electrostatics. PET-MAD's energies favour large dipoles more than r²SCAN's do, so it probably exaggerates differences between layers. The slab's free faces can set its gap. The melt's height is fixed by an assumed volume for each oxide, which the added thickness mostly repeats.", "note": "This is one small glass. Its step scatters from glass to glass by 0.6 to 1.2 V, depending on the layer, so only the mean of many is a prediction. A state's shares are as the DFT code divides it among the atoms, and another division would give other shares.", "zero_of_the_shifts": "The blank only adds HfO₂ to HfO₂, which should shift nothing, yet its vacuum step lies 0.26 ± 0.05 V from that of the stack with no layer, for an unknown cause. So the zero of these shifts is unsure by about that much, and those from the blank were mostly more negative than the measured ones.", "threshold_shift_of_all_cells_V": {"mean": 0.011, "standard_error": 0.061, "cells": 128, "mean_from_the_stack_with_no_layer": 0.276}, "r2SCAN": {"vacuum_step_hafnia_less_silica_eV": -1.274, "slab_gap_eV": 2.769, "highest_filled_state_shares": {"O": 0.83, "Si": 0.01, "Hf": 0.01, "Lu": 0.05, "Pa": 0.1}, "lowest_empty_state_shares": {"O": 0.1, "Si": 0.0, "Hf": 0.0, "Lu": 0.0, "Pa": 0.89}, "threshold_shift_V": -0.349, "largest_force_left_eV_per_angstrom": 0.467, "dopants": {"Lu": {"effective_coordination_number": 5.16, "oxygen_bond_angstrom": 2.197, "share_of_its_oxygens_on_Si": 0.4, "share_of_its_oxygens_on_Hf": 0.45}, "Pa": {"effective_coordination_number": 4.98, "oxygen_bond_angstrom": 2.161, "share_of_its_oxygens_on_Si": 0.45, "share_of_its_oxygens_on_Hf": 0.35}}, "Si_O_Si_bridges": 41, "oxygens_on_one_Si": 14, "O_O_bonds": 0}, "structure_from_the_learned_potentials": {"cell_angstrom": [10.5, 10.5, 29.0], "elements": "O Si O Si O O O Si Si Si Si O O O O O O O Si O O O O O O O O Si Si O O O Si Si Si Si O O O O O Si O Si Si O O Si O O O Si Si Si O O Si O O O O O O O O O O Si Si O O Si O O O O Hf O Hf O Hf O O O O O O O Hf O O O O Hf O Hf Hf Hf Hf Hf O O O O O O O O Hf Hf O O O O O O O O Hf Hf O O Hf O Hf O O Hf O Hf O Hf O O Hf O Hf O Hf Hf O Hf O O O Lu O Pa Pa O O O Pa Pa O O O O O O O O Lu O O O Lu Lu", "tags": "111000110111011110001100110111010010110011110001111000000001000001000001122112111111121221121221221122221211112111222112122222222112112122121122111111111111111111111111", "positions_angstrom": [[0.636, 6.752, 16.008], [3.904, 7.888, 13.729], [6.204, 2.876, 9.193], [8.991, 2.382, 6.213], [5.299, 9.043, 7.113], [9.316, 6.219, 5.128], [3.878, 0.401, 12.388], [8.494, 2.153, 11.541], [4.609, 7.704, 7.696], [1.885, 5.493, 10.948], [1.118, 8.131, 15.2], [1.438, 9.483, 11.752], [9.418, 9.768, 7.475], [2.96, 3.568, 13.881], [7.054, 5.37, 9.537], [6.141, 6.848, 11.563], [4.485, 5.034, 9.31], [3.86, 3.095, 8.001], [1.38, 1.75, 6.572], [6.755, 5.609, 5.12], [1.487, 1.001, 13.26], [4.661, 7.81, 9.365], [10.026, 8.776, 5.126], [5.055, 3.831, 5.861], [5.599, 4.0, 11.414], [7.302, 1.696, 12.542], [8.08, 2.36, 7.567], [5.13, 8.0, 10.948], [9.522, 5.045, 11.177], [1.589, 7.044, 10.551], [10.437, 7.407, 7.325], [8.134, 6.575, 19.701], [5.292, 5.45, 5.794], [2.692, 6.386, 6.144], [2.429, 0.489, 9.117], [8.342, 5.941, 8.753], [6.109, 9.302, 11.19], [9.636, 5.46, 9.603], [0.071, 2.704, 6.486], [8.96, 0.892, 5.509], [1.994, 4.509, 9.656], [2.365, 0.379, 12.022], [8.546, 3.797, 11.402], [1.173, 8.603, 10.396], [9.948, 10.167, 5.977], [8.339, 5.241, 7.312], [8.464, 3.611, 5.294], [7.286, 1.732, 8.815], [8.28, 1.492, 10.069], [1.828, 9.467, 9.19], [9.084, 9.78, 11.973], [4.161, 2.634, 6.479], [5.199, 0.071, 7.628], [8.218, 5.172, 5.693], [0.951, 0.298, 5.974], [2.693, 2.35, 5.807], [10.4, 7.28, 5.694], [2.547, 5.174, 7.238], [3.906, 0.121, 8.606], [10.129, 8.543, 9.847], [8.208, 7.57, 8.594], [5.4, 6.366, 7.16], [3.919, 6.022, 5.11], [6.625, 0.3, 8.335], [1.715, 1.569, 8.136], [2.233, 1.156, 10.578], [4.995, 1.237, 6.501], [9.597, 8.398, 8.325], [3.162, 4.442, 8.565], [3.12, 7.67, 7.038], [1.366, 6.71, 5.293], [5.854, 4.327, 9.865], [2.688, 2.778, 19.992], [1.752, 9.814, 23.885], [1.753, 6.316, 23.89], [9.897, 3.941, 14.681], [9.286, 4.736, 19.747], [1.751, 2.814, 23.886], [3.964, 8.072, 19.704], [7.435, 6.473, 16.912], [1.481, 9.798, 18.108], [2.564, 1.061, 18.041], [10.23, 2.858, 20.031], [2.301, 4.597, 18.146], [7.231, 9.078, 13.735], [4.157, 4.567, 21.876], [0.585, 4.719, 11.706], [9.407, 4.572, 21.875], [2.903, 8.065, 23.461], [5.29, 9.873, 20.199], [8.2, 6.699, 14.489], [9.411, 8.064, 21.877], [2.384, 7.731, 14.242], [2.9, 1.065, 23.458], [6.678, 1.067, 22.073], [6.511, 10.025, 18.397], [0.317, 9.814, 22.356], [5.568, 6.316, 22.36], [9.43, 8.111, 19.81], [6.458, 6.129, 18.657], [9.404, 1.071, 21.874], [1.432, 4.567, 22.071], [9.444, 9.818, 23.824], [9.442, 2.819, 23.826], [0.113, 9.816, 20.275], [9.445, 6.316, 23.832], [1.461, 9.392, 16.159], [10.096, 4.946, 17.881], [10.178, 10.468, 13.454], [6.338, 2.86, 18.268], [6.682, 4.568, 22.07], [5.206, 1.116, 18.119], [5.118, 4.612, 18.159], [9.912, 1.879, 12.267], [4.154, 1.066, 21.876], [7.004, 6.316, 23.889], [4.194, 9.817, 23.834], [0.165, 6.284, 20.17], [3.865, 1.056, 19.692], [8.149, 1.067, 23.458], [2.798, 9.767, 19.795], [4.194, 6.314, 23.829], [8.153, 8.065, 23.46], [1.437, 8.066, 22.07], [2.9, 4.564, 23.46], [7.001, 2.818, 23.887], [6.684, 8.065, 22.072], [5.564, 2.817, 22.36], [7.003, 9.815, 23.887], [9.333, 0.887, 19.71], [8.14, 9.587, 19.542], [5.565, 9.815, 22.361], [10.436, 8.647, 14.206], [6.504, 4.225, 14.205], [0.314, 2.817, 22.357], [7.545, 3.39, 16.674], [8.152, 4.567, 23.459], [1.428, 1.066, 22.069], [1.408, 6.415, 18.349], [0.316, 6.317, 22.36], [5.554, 8.004, 18.368], [3.761, 4.528, 19.734], [4.159, 8.072, 21.879], [4.191, 2.816, 23.828], [2.688, 7.949, 18.048], [5.723, 0.107, 13.208], [5.26, 6.257, 20.287], [7.708, 2.488, 14.732], [7.911, 8.091, 12.061], [3.925, 8.057, 12.066], [4.738, 9.064, 14.454], [7.037, 9.532, 16.642], [9.103, 5.593, 15.863], [4.657, 4.56, 13.237], [0.014, 0.858, 18.152], [9.213, 0.967, 14.819], [2.782, 6.337, 19.939], [9.141, 6.346, 11.996], [6.041, 1.427, 14.876], [4.777, 6.574, 14.223], [7.474, 4.247, 19.234], [0.091, 8.108, 18.243], [0.927, 3.163, 13.363], [3.119, 5.388, 11.923], [5.257, 2.814, 20.156], [7.648, 1.406, 18.8], [1.299, 2.709, 18.386], [6.496, 7.977, 15.412]]}, "structure_after_r2SCAN": {"cell_angstrom": [10.5, 10.5, 29.0], "elements": "O Si O Si O O O Si Si Si Si O O O O O O O Si O O O O O O O O Si Si O O O Si Si Si Si O O O O O Si O Si Si O O Si O O O Si Si Si O O Si O O O O O O O O O O Si Si O O Si O O O O Hf O Hf O Hf O O O O O O O Hf O O O O Hf O Hf Hf Hf Hf Hf O O O O O O O O Hf Hf O O O O O O O O Hf Hf O O Hf O Hf O O Hf O Hf O Hf O O Hf O Hf O Hf Hf O Hf O O O Lu O Pa Pa O O O Pa Pa O O O O O O O O Lu O O O Lu Lu", "tags": "111000110111011110001100110111010010110011110001111000000001000001000001122112111111121221121221221122221211112111222112122222222112112122121122111111111111111111111111", "positions_angstrom": [[0.26, 6.717, 15.684], [3.674, 7.931, 13.553], [6.238, 2.846, 9.243], [8.991, 2.382, 6.213], [5.299, 9.043, 7.113], [9.316, 6.219, 5.128], [3.819, 0.399, 12.066], [8.577, 2.058, 11.464], [4.609, 7.704, 7.696], [1.892, 5.516, 10.947], [0.736, 8.007, 14.798], [1.368, 9.54, 11.749], [9.418, 9.768, 7.475], [2.934, 3.666, 13.735], [7.072, 5.352, 9.568], [6.051, 6.807, 11.658], [4.501, 5.006, 9.311], [3.86, 3.095, 8.001], [1.38, 1.75, 6.572], [6.755, 5.609, 5.12], [1.532, 1.041, 13.271], [4.66, 7.765, 9.35], [10.026, 8.776, 5.126], [5.055, 3.831, 5.861], [5.56, 3.951, 11.427], [7.317, 1.683, 12.42], [8.08, 2.36, 7.567], [5.128, 7.95, 10.929], [9.538, 5.01, 11.113], [1.532, 7.056, 10.578], [10.437, 7.407, 7.325], [7.494, 6.702, 19.271], [5.292, 5.45, 5.794], [2.692, 6.386, 6.144], [2.424, 0.5, 9.117], [8.342, 5.941, 8.753], [6.106, 9.243, 11.148], [9.671, 5.449, 9.55], [0.071, 2.704, 6.486], [8.96, 0.892, 5.509], [1.997, 4.528, 9.661], [2.278, 0.454, 11.941], [8.646, 3.694, 11.297], [1.153, 8.621, 10.398], [9.948, 10.167, 5.977], [8.339, 5.241, 7.312], [8.464, 3.611, 5.294], [7.308, 1.71, 8.809], [8.364, 1.41, 9.998], [1.853, 9.469, 9.214], [8.996, 9.845, 12.002], [4.161, 2.634, 6.479], [5.199, 0.071, 7.628], [8.218, 5.172, 5.693], [0.951, 0.298, 5.974], [2.693, 2.35, 5.807], [10.4, 7.28, 5.694], [2.547, 5.174, 7.238], [3.906, 0.121, 8.606], [10.122, 8.569, 9.844], [8.208, 7.57, 8.594], [5.4, 6.366, 7.16], [3.919, 6.022, 5.11], [6.625, 0.3, 8.335], [1.715, 1.569, 8.136], [2.063, 1.234, 10.522], [4.995, 1.237, 6.501], [9.597, 8.398, 8.325], [3.162, 4.442, 8.565], [3.12, 7.67, 7.038], [1.366, 6.71, 5.293], [5.867, 4.309, 9.874], [2.01, 2.883, 19.538], [1.053, 9.931, 23.455], [1.054, 6.433, 23.46], [9.613, 3.837, 14.609], [8.627, 4.862, 19.346], [1.051, 2.93, 23.456], [3.304, 8.19, 19.225], [6.866, 6.371, 16.526], [0.849, 9.923, 17.576], [1.901, 1.204, 17.529], [9.571, 2.971, 19.617], [1.681, 4.694, 17.699], [7.052, 9.256, 13.703], [3.458, 4.683, 21.446], [0.596, 4.739, 11.723], [8.708, 4.689, 21.445], [2.204, 8.182, 23.031], [4.58, 9.97, 19.779], [7.825, 6.922, 14.252], [8.711, 8.181, 21.446], [2.135, 7.705, 14.006], [2.2, 1.181, 23.028], [5.979, 1.184, 21.643], [5.902, 10.173, 18.116], [-0.382, 9.931, 21.926], [4.869, 6.433, 21.93], [8.816, 8.23, 19.376], [5.819, 6.223, 18.276], [8.704, 1.188, 21.443], [0.733, 4.683, 21.641], [8.744, 9.935, 23.394], [8.742, 2.936, 23.396], [-0.534, 9.92, 19.859], [8.746, 6.433, 23.402], [0.822, 9.481, 15.534], [9.503, 5.045, 17.512], [10.23, 10.408, 13.445], [5.715, 2.959, 17.892], [5.983, 4.684, 21.64], [4.57, 1.226, 17.707], [4.505, 4.696, 17.718], [9.95, 1.791, 12.257], [3.454, 1.182, 21.446], [6.305, 6.432, 23.459], [3.495, 9.934, 23.404], [-0.49, 6.416, 19.745], [3.181, 1.177, 19.231], [7.45, 1.183, 23.028], [2.108, 9.889, 19.268], [3.495, 6.43, 23.399], [7.454, 8.182, 23.03], [0.738, 8.182, 21.64], [2.2, 4.68, 23.03], [6.302, 2.935, 23.457], [5.985, 8.181, 21.642], [4.865, 2.934, 21.93], [6.304, 9.932, 23.456], [8.705, 0.99, 19.318], [7.484, 9.7, 19.265], [4.866, 9.932, 21.931], [10.102, 8.346, 13.669], [6.736, 4.362, 14.085], [-0.385, 2.933, 21.927], [7.211, 3.314, 16.468], [7.452, 4.683, 23.029], [0.729, 1.182, 21.639], [0.768, 6.518, 17.88], [-0.383, 6.434, 21.93], [4.962, 8.114, 17.914], [3.106, 4.635, 19.282], [3.46, 8.188, 21.449], [3.492, 2.932, 23.398], [2.06, 8.085, 17.532], [5.628, 0.15, 12.907], [4.581, 6.368, 19.842], [7.584, 2.312, 14.611], [7.93, 8.088, 12.245], [3.809, 8.075, 11.913], [4.452, 9.156, 14.252], [6.662, 9.709, 16.444], [8.498, 5.482, 15.483], [4.678, 4.666, 13.191], [-0.649, 0.947, 17.725], [9.146, 0.881, 14.733], [2.138, 6.469, 19.451], [9.018, 6.262, 11.916], [5.722, 1.625, 14.523], [4.532, 6.635, 14.152], [6.796, 4.363, 18.9], [-0.541, 8.254, 17.77], [0.854, 3.158, 13.396], [3.176, 5.455, 11.865], [4.566, 2.933, 19.722], [6.954, 1.512, 18.561], [0.606, 2.844, 17.947], [6.146, 8.122, 15.262]]}, "run_times": ["melt and quench of 2 cells with the learned potential PET-MAD, 64 runs (168 atoms): 2,762 to 5,632 s each on 4 vCPUs (AMD EPYC, Intel Xeon).", "r²SCAN relaxation, 128 runs (168 atoms): 359 to 2,607 s each on 16 vCPUs (AMD EPYC, Intel Xeon).", "HSE06 single point, 4 runs (168 atoms): 468 to 1,078 s each on 16 vCPUs (AMD EPYC, Intel Xeon)."]}